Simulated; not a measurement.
{"formula": "TiSn3O8", "space_group": "Immm", "property": "point defect", "of": {"defect": "Sn on Ti's site"}, "method": {"name": "DD-RSH-CAM supercell at one k-point, with the atoms relaxed from where r²SCAN left them after a search in PBEsol, and corrected for its size, with r²SCAN's changes of energy in a larger supercell of 252 atoms", "program": "VASP 6.6.1, with our DFT code for the band gap and the permittivities, and pydefect 0.10.1 for the correction", "known_error": "This sort of defect wasn't checked systematically, but donors' levels deeper than 0.1 eV were 0.4 eV from measured ones on average, and anion vacancies' 0.2 eV; those tests had no larger supercell and no relaxation in the hybrid."}, "notes": ["Charges from +2 to −2 were calculated, in a supercell of 96 atoms whose images lie 11.3 Å apart. There, at one mean-value k-point, away from Γ, VASP relaxed 19 defect structures with PBEsol, and then, with r²SCAN, the best at each charge that the defect held. A relaxation stops, often at its first step in the second functional, once it is predicted to gain under 4 meV more in the first or 8 meV in the second, and that gain is counted. One that runs out of steps may have up to 50 meV left. The size correction (after Kumagai and Oba) uses a static permittivity of 19 to 23 by axis.", "An electron that might trap itself beside it wasn't sought. Only the nearest neighbours are listed, so longer bonds may be left out.", "The remaining notes are on the crystal's structure and ground state.", "The gap in r²SCAN is typically 20 to 30% too narrow, by our tests."], "caution": "Some of these results are doubtful; see the notes after them.", "structure": {"cell": {"a": 6.291, "b": 6.669, "c": 6.681}, "sites": [["Ti", "2a", 0, 0, 0], ["Sn", "2b", 0, 0.5, 0.5], ["Sn", "4f", 0.2492, 0.5, 0], ["O", "4g", 0, 0.2997, 0], ["O", "4h", 0, 0.1964, 0.5], ["O", "8m", 0.2392, 0, 0.1906]], "relaxed_in": "r²SCAN", "starting_structure": "an ordered model of a disordered alloy, made by putting other elements into a structure from the Materials Project or the Crystallography Open Database and relaxing it with the learned potential PET-OMat"}, "values": {"host_band_gap_eV": 4.91, "stable_charges": null, "transition_levels": [{"charges": "+1/0", "above_valence_band_eV": null, "below_conduction_band_eV": null}]}, "ground_state": {"method": "r²SCAN", "program": "our DFT code", "energy_above_hull_meV_per_atom": 28, "magnetic_order": "none"}, "notes_on_the_results": {"notes": ["VASP then relaxed the perfect cell and three of the defect's structures in DD-RSH-CAM, on the same lattice. The perfect cell's atoms moved by up to 0.01 Å, which gained 0.03 eV, and the defect's structures were given the same moves beforehand. The valence-band top is the perfect cell's highest level, moved by r²SCAN's step from its k-point to the true top. The gap of 4.91 eV is DD-RSH-CAM's by our DFT code on r²SCAN's structure, plus the 0.02 eV by which relaxing widened it at the cell's k-point. These values leave out spin–orbit coupling, which hardly changes the ground state's gap. DD-RSH-CAM's share of exact exchange falls from 100% at short range to 22% at long range, which is the inverse of the crystal's electronic permittivity, and is half way between at 0.3 Å. Where a band edge is made of d levels whose shell isn't full, DD-RSH-CAM's gap can be far too wide: by 1 to 3 eV in the monoxides from MnO to NiO (Liu et al., 2020, J. Phys.: Condens. Matter 32, 015502). In our tests it is 0.7 eV too wide in TiO₂, whose shell is empty, and in LiCoO₂, whose cobalt has no moment, it is 6.5 eV where HSE06 gives 4.2.", "The study in r²SCAN has these doubts. A hole traps itself beside it by 0.13 eV, and in the perfect crystal by 0.26 eV, so the defect hardly binds it, and the energy and levels at a charge of +1 aren't counted. The hybrid started only from its structures, so a level beside a charge of +1 isn't settled here either.", "With r²SCAN, VASP also relaxed the states that are stable or nearly so in a larger supercell, of 252 atoms whose images lie 14.8 Å apart, and corrected them likewise. That changed their energies by −0.02 eV at +1 and +0.01 eV at 0. DD-RSH-CAM wasn't run in that cell, and its energies at those charges are given the same changes.", "As the Fermi level rises through the gap, the defect's charge seems to go from +1 to 0. (+1/0) isn't settled, and came out 0.93 eV above the valence-band top and 3.98 eV below the conduction-band bottom. No negative state was found to be stable in the gap.", "Counting from the valence-band top, the study from r²SCAN's energies, in HSE06's gap of 3.8 eV, has (+1/0) at 0.13 eV. That puts (+1/0) 3.63 eV below HSE06's conduction-band bottom. That study's energy at a charge of +1 isn't plain r²SCAN's, whose self-interaction tends to spread a carrier. The trapped hole's energy is taken from its orbital, as calculated in the same structure without that carrier. Not all of that study's levels are settled.", "At a charge of 0, it has 6 O at 2.06 Å, where Ti had 6 O at 1.97 to 2.01 Å. At a charge of +1, with one unpaired electron and 85% of the atoms' spin on one O, it has 6 O at 2.00 to 2.21 Å, where Ti had 6 O at 1.97 to 2.01 Å.", "At a charge of +2 it can rearrange, but the best such structure that was found misses being stable by 0.12 eV where it comes nearest: it has 6 O at 1.95 to 2.20 Å, where Ti had 6 O at 1.97 to 2.01 Å, and lies 0.3 Å off the site, and one O atom has moved 1.0 Å off its site.", "The defect's own relaxation in DD-RSH-CAM gained 0.12 eV at +2, 0.10 eV at +1 and 0.01 eV at 0.", "The following capture's numbers are only for information, and aren't settled, since its level isn't. At a charge of +1 the defect can capture an electron from the conduction-band bottom, which frees 3.98 eV. The atoms then move, by 3.2 amu^½ Å in mass-weighted distance, and give 1.46 eV to phonons, so the emission peaks at 2.52 eV. Of that relaxation, 0.33 eV is the correction for the cell's size, mostly for the ions' polarisation beyond it. The motion and its forces are only those within the cell. By the forces that set off that motion, the phonons' mean energy is 50 meV, and so the Huang–Rhys factor is 29. That makes the band 0.63 eV wide at half its height in the cold, and 0.73 eV at 300 K. The two states' parabolas cross 1.1 eV up, which is the classical barrier to capture without light. Any error in DD-RSH-CAM's gap passes into these energies."]}, "run_times": {"this_property": ["Our DFT code, r²SCAN DFPT permittivity and Born charges with their ground state (12 atoms, 108 k-points, further k-points of its own for the field's response): 11 s on 16 vCPUs (AMD EPYC).", "Our DFT code, RPA@r²SCAN dielectric matrix at one q-point with its ground state (12 atoms, 4 k-points, 1,258 empty bands, 150 eV screening cutoff): 16 s on 16 vCPUs (AMD EPYC).", "Our DFT code, DD-RSH-CAM single point (12 atoms, 4×4×4 k-mesh): 15 s on 16 vCPUs (AMD EPYC).", "Our DFT code, DD-RSH-CAM's screened stand-in single point with band energies (12 atoms, 4×4×4 k-mesh, bands at 1 k-point): 26 s on 16 vCPUs (AMD EPYC).", "Our DFT code, r²SCAN single point (12 atoms, 4×4×4 k-mesh): 6 s on 4 vCPUs (Intel Xeon Platinum 8375C).", "Our DFT code, HSE06 single point with band energies (12 atoms, 4×4×4 k-mesh, bands at 1 k-point): 25 s on 16 vCPUs (Intel Xeon).", "Our DFT code, r²SCAN single point with band energies (12 atoms, 5×5×5 k-mesh, bands at 4 k-points): 8 s on 4 vCPUs (Intel Xeon 6975P-C).", "Our DFT code, r²SCAN DFPT Γ-point phonons, permittivity and Born charges with their ground state (12 atoms, 108 k-points, further k-points of its own for the field's response): 29 s on 16 vCPUs (Intel Xeon).", "pydefect, finite-size charge corrections, 26 runs: 2 to 5 s each on 4 vCPUs, summing to 59 s.", "Its runs, timed or not, include those on the perfect crystal, and the semilocal search for the defect's structures."]}}